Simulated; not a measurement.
{"formula": "MnIr3", "space_group": "Pmm2", "property": "electric field gradients and quadrupole couplings", "method": {"name": "r²SCAN", "program": "dft", "known_error": "These runs use the DFT code's usual PAW data, as the ground state did."}, "notes": ["The gradients are for atoms at rest. Vzz is the tensor's principal value of largest size. A coupling is the size of eQVzz/h, for the isotope's tabulated quadrupole moment Q (Stone, IAEA, INDC(NDS)-0833, 2021). A site's number counts its element's sites in the structure's order.", "Spin–orbit coupling is left out, which can move the gradients at and beside Ir. In our tests it moved some heavy elements' by next to nothing, and Bi's in Bi₂Se₃ by over half.", "The gradients are those of the magnetic state, whose order, uneven filling of the orbitals or slight distortion can give a site a gradient or an asymmetry that the structure's symmetry forbids. Where it makes a site's atoms differ, the largest is given. An NQR line leaves out the hyperfine field of that order, which would split it.", "The remaining notes are on the crystal's structure and ground state.", "r²SCAN can give a metal moments that are too large, or that the real one lacks, and can choose the wrong order."], "caution": "Some of these results are doubtful; see the notes after them.", "structure": {"cell": {"a": 2.736, "b": 4.353, "c": 4.702}, "sites": [["Mn", "1a", 0, 0, 0], ["Ir", "1b", 0, 0.5, 0.3401], ["Ir", "1c", 0.5, 0, 0.5007], ["Ir", "1d", 0.5, 0.5, 0.8417]], "relaxed_in": "r²SCAN", "starting_structure": "a calculated one from the Alexandria database"}, "values": {"sites": {"Mn": {"Vzz_1e21_V_per_m2": 2.14, "asymmetry": 0.13, "isotope": "55Mn", "quadrupole_coupling_size_MHz": 17.1, "highest_NQR_line_MHz": 5.11}, "Ir1": {"Vzz_1e21_V_per_m2": -3.59, "asymmetry": 0.88, "Vzz_axis": "along c", "isotope": "191Ir", "quadrupole_coupling_size_MHz": 70.9, "highest_NQR_line_MHz": 39.7}, "Ir2": {"Vzz_1e21_V_per_m2": 0.35, "asymmetry": 0.39, "Vzz_axis": "along b", "isotope": "191Ir", "quadrupole_coupling_size_MHz": 6.95, "highest_NQR_line_MHz": 3.56}, "Ir3": {"Vzz_1e21_V_per_m2": -1.92, "asymmetry": 0.06, "Vzz_axis": "along a (towards a neighbouring Ir)", "isotope": "191Ir", "quadrupole_coupling_size_MHz": 37.9, "highest_NQR_line_MHz": 19.0}}}, "ground_state": {"method": "r²SCAN", "program": "dft", "energy_above_hull_meV_per_atom": 37, "magnetic_order": "antiferromagnetic"}, "notes_on_the_results": {"notes": ["At Ir2, a coarser mesh of k-points changes the gradient by 21%.", "By Löwdin's projections in the DFT code, Ir1's d orbitals hold 7.87 electrons, and dxy + dx²−y² − (dxz + dyz)/2 − dz² is −0.06, with z along the axis of Vzz; Ir2's d orbitals hold 7.96 electrons, and dxy + dx²−y² − (dxz + dyz)/2 − dz² is +0.20, with z along the axis of Vzz; Ir3's d orbitals hold 7.98 electrons, and dxy + dx²−y² − (dxz + dyz)/2 − dz² is +0.05, with z along the axis of Vzz. These counts move charge from anions to cations, so they compare only between sites with like neighbours, and to about 0.03 electron. A positive imbalance makes Vzz more positive, but uneven p orbitals, which aren't counted, often outweigh it.", "The gradient at Ir1, Ir2 and Ir3 is less sure than the known error says.", "At Mn, a coarser mesh of k-points may change the gradient by up to a quarter, or by 0.04 × 10²¹ V/m² where it is small.", "Where the asymmetry is near 1, Vzz's sign and axis say little.", "The remaining notes are on the crystal's structure and ground state.", "Another structure of this formula, one built by analogy with a form of FeIr₃, in space group I4/mmm, lies 21 meV per atom below the crystal."]}, "run_times": {"this_property": ["r²SCAN single point with electric field gradients (8 atoms, 3,600 k-points, spin-polarised): 2.6 min on 16 vCPUs (Intel Xeon).", "r²SCAN single point with electric field gradients on a coarser k-mesh as a check (8 atoms, 1,760 k-points, spin-polarised): 56 s on 16 vCPUs (Intel Xeon).", "r²SCAN single point (8 atoms, 784 k-points, spin-polarised): 56 s on 16 vCPUs (Intel Xeon).", "Together these used 71 vCPU-minutes."]}}